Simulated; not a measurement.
{"formula": "Mg2AuBi", "space_group": "P4/mmm", "property": "band gap", "method": {"name": "HSE06, without phonons or spin–orbit coupling, but for the values that name the coupling", "program": "dft", "known_error": "In our tests HSE06 closed several narrow gaps, of up to 0.3 eV, and an optical one of 0.75 eV. A zero can also be false where the real crystal has a lower symmetry."}, "values": {"band_gap_eV": 0.0, "band_gap_with_spin_orbit_eV": 0.0}, "structure": {"cell": {"a": 3.372, "c": 7.761}, "sites": [["Mg", "2g", 0, 0, 0.1963], ["Au", "1c", 0.5, 0.5, 0], ["Bi", "1d", 0.5, 0.5, 0.5]], "relaxed_in": "r²SCAN", "starting_structure": "a calculated one from the Alexandria database"}, "ground_state": {"method": "r²SCAN", "program": "dft", "energy_above_hull_meV_per_atom": 97, "band_gap_eV": 0.0, "band_gap_with_spin_orbit_eV": 0.0, "magnetic_order": "none"}, "notes_on_the_results": {"notes": ["When HSE06 is made self-consistent with spin–orbit coupling, there is still no gap."]}, "run_times": {"this_property": ["HSE06 single point with band energies (4 atoms, 216 k-points, bands at 6 k-points): 13 s on 16 vCPUs (AMD EPYC).", "r²SCAN+SOC single point with band energies (4 atoms, 294 k-points, with a search for the band edges over many further k-points): 7 s on 16 vCPUs (AMD EPYC).", "HSE06+SOC single point with band energies (4 atoms, 216 k-points, bands at 2 k-points): 65 s on 16 vCPUs (AMD EPYC).", "Together these used 23 vCPU-minutes."]}}